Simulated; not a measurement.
{"formula": "Bi2MnF8", "space_group": "C2/m", "property": "electric field gradients and quadrupole couplings", "method": {"name": "r²SCAN+U (U = 1.7 eV on Mn)", "program": "dft", "known_error": "In our tests on 74 crystals, none a known magnet or with a U, 83 quadrupole couplings lay typically 10% from the measured ones, but small ones can be far off, and in four salts with nearly degenerate d orbitals Fe's Mössbauer splittings were mostly 1.6 to 3 times too large."}, "notes": ["The gradients are for atoms at rest. Vzz is the tensor's principal value of largest size. A coupling is the size of eQVzz/h, for the isotope's tabulated quadrupole moment Q (Stone, IAEA, INDC(NDS)-0833, 2021, and for Bi arXiv:2503.19488). A site's number counts its element's sites in the structure's order. The gradients are calculated with harder PAW data than usual, which can change the gradients at elements other than Bi by about a tenth.", "Spin–orbit coupling is left out, which can move the gradients at and beside Bi. In our tests it moved some heavy elements' by next to nothing, and Bi's in Bi₂Se₃ by over half.", "The gradients are those of the magnetic state, whose order, uneven filling of the orbitals or slight distortion can give a site a gradient or an asymmetry that the structure's symmetry forbids. Where it makes a site's atoms differ, the largest is given. An NQR line leaves out the hyperfine field of that order, which would split it.", "The remaining notes are on the crystal's structure and ground state.", "In our tests on five chlorides and bromides, the gap in r²SCAN with a U was up to 1.5 eV too narrow. We have tested no fluoride, whose gap may be several eV too narrow.", "With spin–orbit coupling a gap in r²SCAN+U is usually too narrow, so it needn't be nearer the real one than the gap without.", "r²SCAN+U can choose the wrong magnetic order, or give one to a crystal that really has none."], "values": {"sites": {"Bi": {"Vzz_1e21_V_per_m2": -16.8, "asymmetry": 0.73, "Vzz_axis": "towards a neighbouring F", "isotope": "209Bi", "quadrupole_coupling_size_MHz": 172, "highest_NQR_line_MHz": 27.4}, "Mn": {"Vzz_1e21_V_per_m2": -2.3, "asymmetry": 0.5, "isotope": "55Mn", "quadrupole_coupling_size_MHz": 18.4, "highest_NQR_line_MHz": 5.27}, "F1": {"Vzz_1e21_V_per_m2": -6.98, "asymmetry": 0.19}, "F2": {"Vzz_1e21_V_per_m2": 2.26, "asymmetry": 0.31}, "F3": {"Vzz_1e21_V_per_m2": 4.85, "asymmetry": 0.76}, "F4": {"Vzz_1e21_V_per_m2": 3.51, "asymmetry": 0.17}}}, "structure": {"cell": {"a": 13.727, "b": 3.931, "c": 5.352, "beta": 110.99}, "sites": [["Bi", "4i", 0.3364, 0, 0.3347], ["Mn", "2a", 0, 0, 0], ["F", "4i", 0.0939, 0, 0.4262], ["F", "4i", 0.1579, 0, 0.9565], ["F", "4i", 0.2879, 0, 0.6938], ["F", "4i", 0.4844, 0, 0.2219]], "relaxed_in": "r²SCAN+U (U = 1.7 eV on Mn)", "starting_structure": "a calculated one from the Alexandria database"}, "ground_state": {"method": "r²SCAN+U", "program": "dft", "energy_above_hull_meV_per_atom": 44, "magnetic_order": "antiferromagnetic"}, "notes_on_the_results": {"notes": ["By Löwdin's projections, Bi's p orbital along the axis of Vzz holds 0.43 electrons, and the two across it 0.41 each on average. These counts move charge from anions to cations, so they compare only between sites with like neighbours, and to about 0.03 electron. In our tests an imbalance of under 0.2 electron followed the gradient poorly."]}, "run_times": {"this_property": ["r²SCAN+U single point with electric field gradients (22 atoms, 192 k-points, spin-polarised, 800 eV cutoff): 72 s on 16 vCPUs (AMD EPYC).", "r²SCAN+U single point (22 atoms, 192 k-points, spin-polarised): 59 s on 16 vCPUs (AMD EPYC).", "Together these used 35 vCPU-minutes."]}}